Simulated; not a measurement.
{"formula": "BaCa4Cu2N4", "space_group": "P4/ncc", "property": "refractive index and optical absorption", "method": {"name": "r²SCAN by independent particles, moved to HSE06's gap, without excitons, local fields, phonons or spin–orbit coupling", "program": "dft", "known_error": "In our tests on 54 crystals with direct gaps over 1.2 eV, it missed the refractive index measured below the gap by 3% on average, while Abbe numbers were about a quarter too high, and absorption near the edge was often only half the measured."}, "notes": ["The onsets share the error of HSE06's gap. In our tests on 80 compounds of Cu or Ag, HSE06 missed the measured gap by 0.35 eV on average, and was usually too narrow."], "caution": "Some of these results are doubtful; see the notes after them.", "structure": {"origin_choice": 2, "cell": {"a": 8.228, "c": 12.42}, "sites": [["Ba", "4c", 0.25, 0.25, 0.1555], ["Ca", "16g", 0.0839, 0.6306, 0.0877], ["Cu", "8f", 0.097, 0.903, 0.25], ["N", "16g", 0.0693, 0.6245, 0.8963]], "relaxed_in": "r²SCAN", "starting_structure": "a measured one from the Crystallography Open Database"}, "values": {"refractive_index_at_long_wavelengths": 2.48, "electronic_permittivity": 6.17, "refractive_index_at_589_nm": 2.86, "refractive_index_at_589_nm_by_polarisation": {"across c": 2.67, "along c": 3.21}, "birefringence_at_long_wavelengths": 0.191, "birefringence_at_589_nm": 0.544, "abbe_number": null, "onset_of_direct_absorption_at_1_per_μm_eV": 1.52, "onset_above_band_gap_eV": 0.36, "onset_of_direct_absorption_at_10_per_μm_eV": 2.42, "direct_absorption_at_589_nm_per_μm": 3.8, "efficiency_of_an_ideal_solar_cell_0.5_μm_thick_by_direct_absorption_percent": 23.4}, "ground_state": {"method": "r²SCAN", "program": "dft", "energy_above_hull_meV_per_atom": 0, "magnetic_order": "none"}, "notes_on_the_results": {"notes": ["Every transition is moved up by 0.74 eV, which makes the least direct gap 1.21 eV, as in HSE06. The band gap in HSE06 is 1.16 eV, and without phonons nothing is absorbed between the two.", "The transition across r²SCAN's least direct gap, at Γ, is forbidden or nearly so: its Kane energy 2|p|²/m is under 0.01 eV. The first transition at that point whose mean Kane energy is 1 eV or more lies 1.66 eV higher.", "Direct absorption that is under 1 per μm, but can still matter in a thick piece, begins at the least direct gap of 1.21 eV.", "Some polarisation reaches 1 per μm at 1.46 eV, and at 1.58 eV all of them do, a spread of 0.12 eV. By axis, it is first reached at 1.46 eV across c and 1.58 eV along c.", "Up to 8 eV, the mean ε₂, smoothed, has peaks of 5.5 at 2.9 eV and 6.0 at 4.0 eV.", "Light of 589 nm lies above the direct gap, so the index there is the real part of a complex one, which we haven't tested and which can change fast with the wavelength. The mean index rises by 0.3184 from 656 to 486 nm, for an Abbe number of 5.9, which doesn't count, since the crystal absorbs at or near those wavelengths.", "Sunlight (AM1.5G) offers 42.0 mA/cm² above the band gap of 1.16 eV, of which a film 500 nm thick on a mirror, with no reflection at its front, absorbs 29.7 by direct transitions. With only the radiative loss of a perfect absorber with that gap, a film's efficiency would be 23.4%. That is as uncertain as the absorption near the edge.", "The shift exceeds the gap that it corrects, so the strength of the absorption near the edge is uncertain.", "The remaining notes are on the crystal's structure and ground state.", "In r²SCAN, a gap as narrow as this crystal's is often half the real one, or less."]}, "run_times": {"this_property": ["HSE06 single point with band energies (44 atoms, 18 k-points, bands at 4 k-points): 2.1 min on 32 vCPUs (Intel Xeon).", "r²SCAN single point with independent-particle optics, 2 runs (44 atoms, 36 k-points): 35 s (1 k-point for the optics, 152 empty bands) and 22 min (263 empty bands) on 16 vCPUs (AMD EPYC).", "Together these used 7.2 vCPU-hours."]}}